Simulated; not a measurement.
{"formula": "InGaP2", "space_group": "P-4m2", "property": "barrier to an ion's migration", "of": {"ion": "In", "charge": 3, "mechanism": "interstitial", "path": "the easiest that leads in all three directions"}, "method": {"name": "r²SCAN in a supercell, on paths from nudged elastic bands in the learned potential PET-MAD", "program": "The DFT code, with UPET 0.3.1 and ASE 3.30 for the paths", "known_error": "For insulators' own interstitials we have compared only four barriers with measurements, and plain r²SCAN was 0.2 to 0.4 eV too low for F in three fluorites, and 0.06 for Ag in AgBr."}, "notes": ["The barrier is the least energy, above the lowest form of one isolated interstitial, at which the hops that were found join into one network in three directions. The energy to make the interstitial, its binding to other defects, and zero-point motion are left out.", "The potential's own values and the hops' lengths come from structures that the learned potential PET-MAD relaxed and DFT didn't. The potential was trained on r²SCAN, and has no notion of charge.", "The limiting hop is that of DFT's path, and needn't be the one that sets the potential's own barrier.", "The search follows a limited number of forms and hops, and can miss a lower path.", "Fixed settings of the search for hops, unless a run says otherwise: BFGS relaxes the defect's forms to 0.015 eV/Å or for 150 steps, whichever comes first. A band starts with 5 to 9 images between its ends, and has springs of 1 eV/Å² and the improved tangent. FIRE moves it to 0.3 eV/Å or for 25 steps, and then, with its top image climbing and looser limits for the others, to 0.04 eV/Å or for 80 steps. A band that passes a resting place is split there. A top image that hasn't settled is then moved on its own, by BFGS. A hop is given up if its ends relax to other places, if over 0.12 eV/Å is left on its top image, or if an atom jumps over 2.2 Å between images. In a larger cell BFGS relaxes each form and saddle to 0.01 eV/Å or for 110 steps, with a saddle kept from moving along its band. Any band still running 120 minutes into the search is stopped, and so is any relaxation at 180 minutes.", "Fixed settings of DFT's correction of a hop: it takes up to 10 quasi-Newton steps, which start from the potential's force constants and move no atom over 0.2 Å. They end once the next is predicted to change the energy by under 0.02 eV, or 0.06 after the last that is allowed, and that change is added. A saddle whose first forces reach 0.15 eV/Å (rms) is also tested by a step off it, if any step is left.", "The remaining notes are on the crystal's structure and ground state.", "The gap in r²SCAN is typically 20 to 30% too narrow, by our tests."], "caution": "Some of these results are doubtful; see the notes after them.", "values": {"barrier_in_all_three_directions_eV": 0.95, "hops_calculated_in_DFT": [{"between": "form B and form C", "length_Å": 2.44, "direction": "along ⟨201⟩", "saddle_above_the_lowest_form_eV": 0.86}, {"between": "form A and form C", "length_Å": 2.46, "direction": "along ⟨201⟩", "saddle_above_the_lowest_form_eV": 0.95}, {"between": "form C and form C", "atoms_move_by_Å": [2.48, 2.46], "saddle_above_the_lowest_form_eV": 0.97}], "energy_above_the_lowest_form_eV": {"form B": 0.0, "form A": 0.15}, "neighbours_of_the_moving_ion": {"at_the_limiting_saddle": "3 P at 2.49 to 2.56 Å and 1 Ga at 2.75 Å", "nearest_other_atom_there": "In at 2.79 Å", "nearest_P_there_had_they_not_moved": "2.40 to 2.50 Å"}, "by_the_learned_potential_alone": {"barrier_in_all_three_directions_without_size_correction_eV": 1.04, "energies_along_the_limiting_hop_without_size_correction_eV": [0.0, 0.18, 0.66, 0.98, 0.79, 0.42, 0.29], "limiting_hop_bows_by_Å": 0.0}}, "structure": {"cell": {"a": 4.002, "c": 5.718}, "sites": [["In", "1a", 0, 0, 0], ["Ga", "1c", 0.5, 0.5, 0.5], ["P", "2g", 0, 0.5, 0.2714]], "relaxed_in": "r²SCAN", "starting_structure": "an ordered model of a disordered alloy, made by putting other elements into a structure from the Materials Project or the Crystallography Open Database and relaxing it with the learned potential PET-OMat"}, "ground_state": {"method": "r²SCAN", "program": "dft", "energy_above_hull_meV_per_atom": 29, "magnetic_order": "none"}, "notes_on_the_results": {"notes": ["The supercell has 64 atoms and repeats every 11.4 Å, with the crystal's lattice held. The interstitial is made by adding In³⁺, against a uniform background charge, so no polaron goes with it. A real interstitial may take a lower charge than that.", "As the potential relaxes it in this supercell, without DFT, the interstitial can rest in several forms. Form A is at (0.50, 0.50, 0.00), with 4 P at 2.64 Å and 2 Ga at 2.98 Å. Form B, which is 0.14 eV higher, is at (0.00, 0.00, 0.50), with 4 P at 2.52 Å and 4 Ga at 2.99 Å. Form C, which is 0.28 eV higher, is at (0.50, 0.00, 0.25), with 2 Ga at 2.69 Å and 6 P at 2.81 to 3.03 Å.", "The barrier isn't corrected for the strain between the defect and its periodic copies, which is often worth 0.1 eV. The potential's correction, from a cell of 256 atoms (19.7 Å), wasn't applied, since the potential is too far from r²SCAN here.", "On the potential's interstitial and saddle, r²SCAN found forces of 0.28 eV/Å (rms). Relaxing them in r²SCAN moved atoms by up to 0.13 Å. That took 1 step for the interstitial and 2 steps for the saddle.", "The easiest path, which crosses the crystal in the ab plane, takes 0.86 eV, by a calculation that rests partly on structures which only the potential relaxed.", "In the supercell the potential has 1.04 eV for the saddle that limits its own easiest path, and on the same structures, with no atom moved, a second potential, PET-OMat, has 1.21 eV.", "The remaining notes are on the crystal's structure and ground state.", "Another structure of this formula, one from Alexandria in space group I-42d, lies 17 meV per atom below the crystal."]}, "run_times": {"this_property": ["The learned potential PET-MAD, relaxations and nudged elastic bands for an interstitial's hops (65 atoms, at least 4 paths, minima and saddles relaxed again with 257 atoms): 2.7 min on 16 vCPUs (AMD EPYC).", "The learned potential PET-MAD, finite-difference Hessian to precondition DFT's steps, 5 runs (65 atoms): 48 to 59 s each on 4 vCPUs (AMD EPYC), summing to 4.5 min.", "r²SCAN single point, 18 runs (65 atoms, 1 k-point, charged cell): 19 to 33 s each on 4 vCPUs, summing to 7.3 min.", "Together these used 91 vCPU-minutes."]}}